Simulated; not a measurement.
{"formula": "VRu", "space_group": "P2/m", "property": "relaxed structure and formation energy", "method": {"name": "r²SCAN", "program": "dft", "known_error": "On magnetic metals in our tests, it missed measured formation enthalpies by 0.08 eV per atom and volumes by 2% on average. Its competing phases and elements may have used any of our builds. Put on one zero, their energies agreed within 0.13 meV per atom in nine of ten, but about one magnetic run in fifty ended in another state."}, "notes": ["A learned potential took the relaxation's first steps, and DFT finished it. No distortion of lower symmetry was looked for, except any that an order of spins or orbitals brings, so the crystal may be unstable against one.", "The hull is built from a list of measured and predicted phases of these elements, in the same method. Most of those were relaxed by a learned potential and then loosely by DFT, which in a few left the potential's cell as it was.", "In our tests the cohesive energies of 22 transition metals missed by 0.4 eV per atom on average, and a compound carries its elements' errors in proportion.", "The states at the Fermi level are averaged over about 0.1 eV.", "A label such as V1 counts that element's sites, in the structure's order.", "The formation energy is relative to bcc V and hcp Ru.", "r²SCAN can give a metal moments that are too large, or that the real one lacks, and can choose the wrong order."], "caution": "Some of these results are doubtful; see the notes after them.", "structure": {"cell": {"a": 4.305, "b": 2.906, "c": 6.637, "beta": 103.88}, "sites": [["V", "1a", 0, 0, 0], ["V", "2m", 0.3688, 0, 0.6493], ["Ru", "1e", 0.5, 0.5, 0], ["Ru", "2n", 0.1144, 0.5, 0.3134]], "relaxed_in": "r²SCAN", "before_relaxation": {"source": "a calculated one from the Alexandria database", "space_group": "Amm2", "cell": {"a": 2.941, "b": 12.796, "c": 4.362}, "sites": [["V", "2a", 0, 0, 0], ["V", "4d", 0, 0.164, 0.4432], ["Ru", "2b", 0.5, 0, 0.5168], ["Ru", "4e", 0.5, 0.1696, 0.9549]]}}, "values": {"formation_energy_eV_per_atom": -0.321, "energy_above_hull_meV_per_atom": 7, "cohesive_energy_eV_per_atom": 5.81, "band_gap_eV": 0.0, "states_at_fermi_level_per_eV_per_atom": 0.48, "unenhanced_sommerfeld_coefficient_mJ_per_K2_per_mol_of_atoms": 1.13, "density_g_per_cm3": 9.39, "volume_Å3_per_atom": 13.43, "magnetic_order": "antiferromagnetic", "kind_of_order_is_decided_in_this_method": true, "net_moment_μB_per_formula_unit": 0.0, "dimensions_of_bonding": 3, "is_polar": false, "nearest_neighbours_Å": {"V–Ru": 2.49, "V–V": 2.51}, "neighbours": {"V1": "8 Ru (4 at 2.49 and 4 at 2.60 Å) and 6 V (2 at 2.91 and 4 at 3.12 Å)", "V2": "6 V (1 at 2.51 and 5 at 2.91 to 3.32 Å) and 8 Ru at 2.60 to 2.69 Å", "Ru1": "8 V (4 at 2.60 and 4 at 2.69 Å) and 6 Ru (2 at 2.91, 2 at 2.95 and 2 at 2.96 Å)", "Ru2": "8 V at 2.49 to 2.67 Å and 5 Ru at 2.88 to 2.96 Å"}, "lowest_mixture_of_other_formulas": [{"formula": "V5Ru3", "space_group": "Cmmm", "share_of_atoms": 0.5, "formation_energy_eV_per_atom": -0.367, "structure_is_from": "Alexandria"}, {"formula": "V3Ru5", "space_group": "Pbam", "share_of_atoms": 0.5, "formation_energy_eV_per_atom": -0.29, "structure_is_by_analogy": true}], "energy_above_that_mixture_meV_per_atom": 7}, "measured": ["Measured at an unlisted temperature, in space group P4/mmm: a = 2.944 Å and c = 3.126 Å (Waterstrat and Manuszewski, Journal of the Less-Common Metals 48, 151, 1976; COD 1528182). The relaxed volume is 0.8% smaller. The relaxed crystal is less symmetric than the measured one: its cell's shape differs by strains of up to 1.9%, and its atoms are displaced by up to 0.23 Å. The measured crystal has a third as many atoms in its primitive cell.", "Measured on VRu (CsCl type, Pm-3m): band gap 0 eV (a metal, no gap).", "Measured on VRu (Pm-3m): volume 13.50 Å³/atom (diffraction).", "Measured on VRu (Pm-3m): volume 13.37 Å³/atom (diffraction)."], "notes_on_the_results": {"notes": ["The crystal's relaxation began in space group Amm2 with 6 atoms in the primitive cell, and didn't keep that symmetry.", "Another structure of this formula, one from OQMD in space group Pmma, lies 3 meV per atom above the crystal, which counts as a tie, and has nearly the same volume.", "Another structure of this formula, one from the Materials Project in space group Pm-3m, lies 9 meV per atom above the crystal.", "Against the structure on which the magnetic orders were first compared, the lowest one's relaxation strains the crystal by up to 4.5% and shifts atoms by up to 0.13 Å."]}, "run_times": {"relaxation_and_ground_state": ["The learned potential PET-OMat, first guess at the structure, which DFT may not use (6 atoms): 10 s on 4 vCPUs (AMD EPYC).", "r²SCAN single point, 17 runs (6 atoms): from 6 s (486 k-points, light settings) to 45 s (540 k-points, spin-polarised, light settings) on 4 vCPUs (Intel Xeon), summing to 6.4 min.", "r²SCAN single point, 15 runs (spin-polarised): from 8 s (12 atoms, 280 k-points, light settings) to 45 s (12 atoms, 336 k-points, light settings) on 16 vCPUs (Intel Xeon), summing to 5.5 min.", "r²SCAN relaxation, 16 runs (spin-polarised): from 14 s (6 atoms, 1,080 k-points, 4 steps) to 2.4 min (24 atoms, 144 k-points, 8 steps) on 16 vCPUs (Intel Xeon), summing to 13 min.", "r²SCAN relaxation (6 atoms, 432 k-points, 14 steps): 68 s on 4 vCPUs (Intel Xeon).", "r²SCAN single point (12 atoms, 243 k-points, spin-polarised, light settings): 2.1 min on 4 vCPUs (Intel Xeon).", "r²SCAN single point (12 atoms, 378 k-points, spin-polarised, light settings): 92 s on 16 vCPUs (Intel Xeon).", "r²SCAN single point with band energies (12 atoms, 546 k-points, bands at 374 k-points, spin-polarised): 60 s on 16 vCPUs (Intel Xeon).", "Together these used 6.4 vCPU-hours."]}}